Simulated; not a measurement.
{"formula": "Ag2NpI8", "space_group": "C2/m", "property": "electric field gradients and quadrupole couplings", "method": {"name": "r²SCAN+rVV10", "program": "dft", "known_error": "In our tests on 74 crystals, none a known magnet or with a U, 83 quadrupole couplings lay typically 10% from the measured ones, but small ones can be far off, and in four salts with nearly degenerate d orbitals Fe's Mössbauer splittings were mostly 1.6 to 3 times too large."}, "notes": ["The gradients are for atoms at rest. Vzz is the tensor's principal value of largest size. A coupling is the size of eQVzz/h, for the isotope's tabulated quadrupole moment Q (Stone, IAEA, INDC(NDS)-0833, 2021). A site's number counts its element's sites in the structure's order.", "Spin–orbit coupling is left out, which can move the gradients at and beside Np and I. In our tests it moved some heavy elements' by next to nothing, and Bi's in Bi₂Se₃ by over half.", "The gradients are those of the magnetic state, whose order, uneven filling of the orbitals or slight distortion can give a site a gradient or an asymmetry that the structure's symmetry forbids. Where it makes a site's atoms differ, the largest is given. An NQR line leaves out the hyperfine field of that order, which would split it.", "The remaining notes are on the crystal's structure and ground state.", "A partly filled 5f shell has several states in r²SCAN, and a calculation can end in one that is up to 0.1 eV per atom above the lowest, with another gap and another ranking of the magnetic orders.", "The ground state's moments on neptunium are the spins alone, without the orbital moments that spin–orbit coupling brings. The real moments on neptunium, and their order, may be quite different, or they may vanish.", "r²SCAN puts the filled 5f levels of neptunium too high and the empty ones too low, so the real gap may be much wider than r²SCAN's, as it was by 1.5 to 2 eV in our tests of three dioxides.", "r²SCAN+rVV10 can choose the wrong magnetic order, or give one to a crystal that really has none."], "caution": "The crystal's structure or ground state is in some doubt; see the notes after the results.", "values": {"sites": {"Ag": {"Vzz_1e21_V_per_m2": 11.0, "asymmetry": 0.14}, "Np": {"Vzz_1e21_V_per_m2": null}, "I1": {"Vzz_1e21_V_per_m2": -30.4, "asymmetry": 0.61, "Vzz_axis": "along b", "isotope": "127I", "quadrupole_coupling_size_MHz": 506, "highest_NQR_line_MHz": 143}, "I2": {"Vzz_1e21_V_per_m2": 132, "asymmetry": 0.07, "Vzz_axis": "towards a neighbouring I", "isotope": "127I", "quadrupole_coupling_size_MHz": 2202, "highest_NQR_line_MHz": 660}, "I3": {"Vzz_1e21_V_per_m2": -23.8, "asymmetry": 0.74, "Vzz_axis": "at 87° to its shortest bond (to Ag)", "isotope": "127I", "quadrupole_coupling_size_MHz": 396, "highest_NQR_line_MHz": 109}}}, "structure": {"cell": {"a": 11.672, "b": 11.551, "c": 7.109, "beta": 107.5}, "sites": [["Ag", "4i", 0.1356, 0, 0.603], ["Np", "2a", 0, 0, 0], ["I", "4i", 0.2458, 0, 0.3101], ["I", "4i", 0.4172, 0, 0.8167], ["I", "8j", 0.0873, 0.1927, 0.7964]], "relaxed_in": "r²SCAN+rVV10", "starting_structure": "a calculated one from the Alexandria database"}, "ground_state": {"method": "r²SCAN+rVV10", "program": "dft", "energy_above_hull_meV_per_atom": 29, "magnetic_order": "antiferromagnetic"}, "notes_on_the_results": {"notes": ["In 10²¹ V/m², Vzz comes out as −13.8 (asymmetry 0.58) at Np. That isn't given as a value, since the f shell may be partly filled, and this calculation can't be relied on for which of its orbitals are filled.", "By Löwdin's projections, I1's p orbital along the axis of Vzz holds 1.88 electrons, and the two across it 1.68 each on average; I2's p orbital along the axis of Vzz holds 1.12 electrons, and the two across it 1.97 each on average; I3's p orbital along the axis of Vzz holds 1.84 electrons, and the two across it 1.69 each on average. These counts move charge from anions to cations, so they compare only between sites with like neighbours, and to about 0.03 electron. In our tests such counts followed large changes of a gradient, but not always those of about 10%.", "The remaining notes are on the crystal's structure and ground state.", "The crystal's relaxation moved far from the starting structure."]}, "run_times": {"this_property": ["r²SCAN+rVV10 single point with electric field gradients, with its SCF unconverged (22 atoms, 48 k-points, spin-polarised): 4.9 min on 16 vCPUs (AMD EPYC).", "r²SCAN+rVV10 single point with electric field gradients (22 atoms, 48 k-points, spin-polarised): 22 min on 32 vCPUs (Intel Xeon).", "r²SCAN+rVV10 single point, with its SCF unconverged (22 atoms, 48 k-points, spin-polarised): 5.1 min on 16 vCPUs (AMD EPYC).", "r²SCAN+rVV10 single point (22 atoms, 48 k-points, spin-polarised): 39 min on 32 vCPUs (Intel Xeon).", "Together these used 35 vCPU-hours."]}}